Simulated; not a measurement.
{"series": "A free film of a compound in the phase polar orthorhombic (Pca2₁) with (111) faces, 5 layers of cations thick, at -1.5% biaxial strain, bare", "what_changes": "the compound", "about": "These values are gathered from the members' own records, and the series may have further members that aren't given here. A pair of members is compared in the methods that have both. The methods disagree on it if two put it in opposite orders, each by more than any stated margin, and it's otherwise too close to tell if one is within that margin. Signs are counted likewise. A percentage is null where the mean size is within the margin. Agreement between methods doesn't show that they're right.", "quantities": [{"quantity": "the film's energy over the compound's usual crystal, in meV per cation", "methods_and_checks": ["Single points, in VASP unless another code is named, on r²SCAN+rVV10 structures that the learned potential PET-MAD searched, at 0 K with static nuclei. One-shot HSE06 is HSE06's energy and levels on r²SCAN+rVV10's orbitals, without self-consistency. r²SCAN+rVV10's bare surface energies, as means over Wulff shapes, against 17 measured on oxides, nearly all by calorimetry on powders: 28% off on average (our mark is 25%), and 7 are too large in size; the changes between them are 79% off (mark 50%), and 37 of 49 go the right way. This missed our marks. The measurements disagree too: monoclinic ZrO2 has 3.45 J/m² by its heat of solution (Radha et al., 2009), and 1.93 by that of adsorbing water (Drazin and Castro, 2015). r²SCAN+rVV10's shifts of the outer atoms, against 18 from diffraction on TiO2, Al2O3, MgO and ZnO: 64% off on average (our mark is 40%), and 12 are too large in size; 16 of 18 have the right sign. This missed our marks. A search with twice the effort, from another seed, found a lower form, by over 0.02 J/m², in 0 of 40 bare films that keep their phase. The largest gain was 0.00 J/m², or 0% of their mean surface energy. The records give the forms so found, but a film with no such start may have missed as much."], "members": [{"member": "HfO2", "note": "Its faces have over 11 μC/cm² of uncancelled charge.", "r²SCAN+rVV10": 530.4, "r²SCAN": 479.6, "PBEsol": 451.2, "LDA": 491.7, "one-shot HSE06": 446.4}, {"member": "ZrO2", "note": "A film that we count as having left this phase is 0.11 J/m² lower in r²SCAN+rVV10. Its faces have over 11 μC/cm² of uncancelled charge. Any faces with which it leaves its phase are passed over, so its faces needn't be those that it has at other thicknesses.", "r²SCAN+rVV10": 480.8, "r²SCAN": 432.7, "PBEsol": 410.8, "LDA": 451.0, "one-shot HSE06": 407.6}, {"member": "Hf0.5Zr0.5O2", "note": "A film that we count as having left this phase is 0.03 J/m² lower in r²SCAN+rVV10. Its faces have over 11 μC/cm² of uncancelled charge.", "r²SCAN+rVV10": 501.1, "r²SCAN": 451.8, "PBEsol": 427.3, "LDA": 467.2, "one-shot HSE06": 423.2}], "agreement": {"margin": 3.0, "all methods": {"on_each_member's_sign": {"agree": 3, "disagree": 0}, "on_each_pair's_order": {"agree": 3, "disagree": 0}}, "r²SCAN against r²SCAN+rVV10": {"on_each_member's_sign": {"agree": 3, "disagree": 0}, "on_each_pair's_order": {"agree": 3, "disagree": 0}, "mean_difference": -49.4, "mean_absolute_difference_as_percent_of_the_mean_size": 9.8, "mean_absolute_difference_in_changes_between_members_as_percent_of_their_mean_size": 5.4}, "PBEsol against r²SCAN+rVV10": {"on_each_member's_sign": {"agree": 3, "disagree": 0}, "on_each_pair's_order": {"agree": 3, "disagree": 0}, "mean_difference": -74.3, "mean_absolute_difference_as_percent_of_the_mean_size": 14.7, "mean_absolute_difference_in_changes_between_members_as_percent_of_their_mean_size": 18.5}, "LDA against r²SCAN+rVV10": {"on_each_member's_sign": {"agree": 3, "disagree": 0}, "on_each_pair's_order": {"agree": 3, "disagree": 0}, "mean_difference": -34.1, "mean_absolute_difference_as_percent_of_the_mean_size": 6.8, "mean_absolute_difference_in_changes_between_members_as_percent_of_their_mean_size": 17.9}, "one-shot HSE06 against r²SCAN+rVV10": {"on_each_member's_sign": {"agree": 3, "disagree": 0}, "on_each_pair's_order": {"agree": 3, "disagree": 0}, "mean_difference": -78.4, "mean_absolute_difference_as_percent_of_the_mean_size": 15.5, "mean_absolute_difference_in_changes_between_members_as_percent_of_their_mean_size": 21.8}}}, {"quantity": "the film's gap, in eV", "methods_and_checks": ["Single points, in VASP unless another code is named, on r²SCAN+rVV10 structures that the learned potential PET-MAD searched, at 0 K with static nuclei. One-shot HSE06 is HSE06's energy and levels on r²SCAN+rVV10's orbitals, without self-consistency. The crystals' ionisation energies in HSE06, one-shot or self-consistent, against 9 from photoemission on oxides and GaN: 7% off on average (our mark is 10%), and 3 are too large in size; the changes between them are 71% off (mark 50%), and 24 of 27 go the right way. This missed our marks. A search with twice the effort, from another seed, found a lower form, by over 0.02 J/m², in 0 of 40 bare films that keep their phase. The largest gain was 0.00 J/m², or 0% of their mean surface energy. The records give the forms so found, but a film with no such start may have missed as much. One-shot gaps are wider than self-consistent ones by 10% in TiO2, 32% in CeO2, and within 5% of them in our other compounds that had both."], "members": [{"member": "HfO2", "note": "Its faces have over 11 μC/cm² of uncancelled charge.", "r²SCAN+rVV10": 2.84, "one-shot HSE06": 4.02}, {"member": "ZrO2", "note": "A film that we count as having left this phase is 0.11 J/m² lower in r²SCAN+rVV10. Its faces have over 11 μC/cm² of uncancelled charge. Any faces with which it leaves its phase are passed over, so its faces needn't be those that it has at other thicknesses.", "r²SCAN+rVV10": 2.81, "one-shot HSE06": 4.0}, {"member": "Hf0.5Zr0.5O2", "note": "A film that we count as having left this phase is 0.03 J/m² lower in r²SCAN+rVV10. Its faces have over 11 μC/cm² of uncancelled charge.", "r²SCAN+rVV10": 2.76, "one-shot HSE06": 3.97}], "agreement": {"margin": 0.05, "one-shot HSE06 against r²SCAN+rVV10": {"on_each_member's_sign": {"agree": 3, "disagree": 0}, "on_each_pair's_order": {"agree": 0, "disagree": 0, "too_close_to_tell": 3}, "mean_difference": 1.19, "mean_absolute_difference_as_percent_of_the_mean_size": 42.6, "mean_absolute_difference_in_changes_between_members_as_percent_of_their_mean_size": 37.5}}}, {"quantity": "the vacuum's level beside the polarisation's negative face, over that beside its positive one, in eV", "methods_and_checks": ["Single points, in VASP unless another code is named, on r²SCAN+rVV10 structures that the learned potential PET-MAD searched, at 0 K with static nuclei. One-shot HSE06 is HSE06's energy and levels on r²SCAN+rVV10's orbitals, without self-consistency. It hasn't been checked against measurements. A search with twice the effort, from another seed, found a lower form, by over 0.02 J/m², in 0 of 40 bare films that keep their phase. The largest gain was 0.00 J/m², or 0% of their mean surface energy. The records give the forms so found, but a film with no such start may have missed as much."], "members": [{"member": "HfO2", "note": "Its faces have over 11 μC/cm² of uncancelled charge.", "r²SCAN+rVV10": 2.45, "r²SCAN": 2.46, "PBEsol": 2.22, "LDA": 2.22}, {"member": "ZrO2", "note": "A film that we count as having left this phase is 0.11 J/m² lower in r²SCAN+rVV10. Its faces have over 11 μC/cm² of uncancelled charge. Any faces with which it leaves its phase are passed over, so its faces needn't be those that it has at other thicknesses.", "r²SCAN+rVV10": 1.97, "r²SCAN": 1.96, "PBEsol": 1.79, "LDA": 1.81}, {"member": "Hf0.5Zr0.5O2", "note": "A film that we count as having left this phase is 0.03 J/m² lower in r²SCAN+rVV10. Its faces have over 11 μC/cm² of uncancelled charge.", "r²SCAN+rVV10": 2.16, "r²SCAN": 2.16, "PBEsol": 1.96, "LDA": 1.98}], "agreement": {"margin": 0.05, "all methods": {"on_each_member's_sign": {"agree": 3, "disagree": 0}, "on_each_pair's_order": {"agree": 3, "disagree": 0}}, "r²SCAN against r²SCAN+rVV10": {"on_each_member's_sign": {"agree": 3, "disagree": 0}, "on_each_pair's_order": {"agree": 3, "disagree": 0}, "mean_difference": 0.0, "mean_absolute_difference_as_percent_of_the_mean_size": 0.3, "mean_absolute_difference_in_changes_between_members_as_percent_of_their_mean_size": 4.2}, "PBEsol against r²SCAN+rVV10": {"on_each_member's_sign": {"agree": 3, "disagree": 0}, "on_each_pair's_order": {"agree": 3, "disagree": 0}, "mean_difference": -0.203, "mean_absolute_difference_as_percent_of_the_mean_size": 9.3, "mean_absolute_difference_in_changes_between_members_as_percent_of_their_mean_size": 10.4}, "LDA against r²SCAN+rVV10": {"on_each_member's_sign": {"agree": 3, "disagree": 0}, "on_each_pair's_order": {"agree": 3, "disagree": 0}, "mean_difference": -0.19, "mean_absolute_difference_as_percent_of_the_mean_size": 8.7, "mean_absolute_difference_in_changes_between_members_as_percent_of_their_mean_size": 14.6}}}, {"quantity": "the polar shift in the film's middle, as a percentage of the crystal's", "methods_and_checks": ["Single points, in VASP unless another code is named, on r²SCAN+rVV10 structures that the learned potential PET-MAD searched, at 0 K with static nuclei. One-shot HSE06 is HSE06's energy and levels on r²SCAN+rVV10's orbitals, without self-consistency. It hasn't been checked against measurements. A search with twice the effort, from another seed, found a lower form, by over 0.02 J/m², in 0 of 40 bare films that keep their phase. The largest gain was 0.00 J/m², or 0% of their mean surface energy. The records give the forms so found, but a film with no such start may have missed as much."], "members": [{"member": "HfO2", "note": "Its faces have over 11 μC/cm² of uncancelled charge.", "r²SCAN+rVV10": 72.0}, {"member": "ZrO2", "note": "A film that we count as having left this phase is 0.11 J/m² lower in r²SCAN+rVV10. Its faces have over 11 μC/cm² of uncancelled charge. Any faces with which it leaves its phase are passed over, so its faces needn't be those that it has at other thicknesses.", "r²SCAN+rVV10": 68.0}, {"member": "Hf0.5Zr0.5O2", "note": "A film that we count as having left this phase is 0.03 J/m² lower in r²SCAN+rVV10. Its faces have over 11 μC/cm² of uncancelled charge.", "r²SCAN+rVV10": 73.0}]}]}